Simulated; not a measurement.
{"formula": "Sr3MnFeO7", "space_group": "I4mm", "property": "band gap", "method": {"name": "HSE06, without phonons or spin–orbit coupling", "program": "dft", "known_error": "In our tests on 44 magnetic insulators of 3d metals, HSE06 missed the measured gap, mostly an edge of absorption, by 0.7 eV on average, and was usually too wide."}, "notes": ["Whether the gap is direct is judged in the zone of the magnetic cell, which is twice as large as the crystal's primitive cell and folds its bands.", "HSE06 can hold up moments and open a false gap in a compound that is really a metal, as many with one d electron or a mixed valence are.", "The remaining notes are on the crystal's structure and ground state.", "r²SCAN+U can choose the wrong magnetic order, or give one to a crystal that really has none."], "caution": "The crystal's structure or ground state is in some doubt; see the notes after the results.", "structure": {"cell": {"a": 3.823, "c": 20.119}, "sites": [["Sr", "2a", 0, 0, 0], ["Sr", "2a", 0, 0, 0.1827], ["Sr", "2a", 0, 0, 0.3665], ["Mn", "2a", 0, 0, 0.586], ["Fe", "2a", 0, 0, 0.7792], ["O", "2a", 0, 0, 0.4915], ["O", "2a", 0, 0, 0.6823], ["O", "2a", 0, 0, 0.8759], ["O", "4b", 0, 0.5, 0.0873], ["O", "4b", 0, 0.5, 0.2788]], "relaxed_in": "r²SCAN+U (U = 1.7 eV on Mn and 2.5 eV on Fe)", "starting_structure": "a calculated one from the Materials Project"}, "values": {"band_gap_eV": 0.79, "gap_type": "direct", "least_direct_gap_eV": 0.79, "sizes_of_the_largest_moments_within_atomic_spheres_μB": {"Fe": 3.76, "Mn": 2.63}}, "ground_state": {"method": "r²SCAN+U", "program": "dft", "energy_above_hull_meV_per_atom": 12, "band_gap_eV": 0.23, "magnetic_order": "ferrimagnetic"}, "notes_on_the_results": {"notes": ["Both edges belong to the majority spin.", "The remaining notes are on the crystal's structure and ground state.", "In its magnetic order, a distortion shifts atoms by up to 0.03 Å, which is averaged out in the structure that is given."]}, "run_times": {"this_property": ["HSE06 single point with band energies, 3 runs (24 atoms, 24 k-points, bands at 5 k-points, spin-polarised): 69 to 89 s each on 16 vCPUs (AMD EPYC), summing to 4.0 min.", "PBEsol+U single point, 6 runs (24 atoms, 12 k-points, spin-polarised): 17 to 24 s each on 4 vCPUs, summing to 2.1 min.", "PBEsol+U search for the lowest filling of the orbitals (24 atoms, 12 k-points, spin-polarised, light settings): 23 s on 4 vCPUs (AMD EPYC).", "Together these used 74 vCPU-minutes."]}}